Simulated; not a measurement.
{"formula": "SrScTiPt2", "space_group": "I-4m2", "property": "magnetic ground state among collinear orders", "method": {"name": "r²SCAN", "program": "dft", "known_error": "On metals with no moment on V to Ni or in an f shell in our tests, it told rightly whether a magnet has a net moment or is an antiferromagnet in 4 of 7, gave moments to 7 of 18 that have no magnetic order, and made weak magnets' moments several times too large. Its competing phases and elements may have used any of our builds. Put on one zero, their energies agreed within 0.13 meV per atom in nine of ten, but about one magnetic run in fifty ended in another state."}, "notes": ["The moments are spins alone, and a site's is that within a sphere whose radius is about 0.4 of its atom's shortest bond.", "The values with spin–orbit coupling rest on a further run, with no atom moved and the spins started along c. All the others leave it out."], "caution": "Some of these results are doubtful; see the notes after them.", "structure": {"cell": {"a": 4.479, "c": 11.021}, "sites": [["Sr", "2a", 0, 0, 0], ["Sc", "2c", 0, 0.5, 0.25], ["Ti", "2d", 0, 0.5, 0.75], ["Pt", "4e", 0, 0, 0.3771]], "relaxed_in": "r²SCAN", "starting_structure": "a calculated one from the Alexandria database"}, "values": {"magnetic_order": "antiferromagnetic", "kind_of_order_is_decided_in_this_method": false, "net_moment_μB_per_formula_unit": 0.0, "site_moments_μB": {"Ti": [0.45, -0.45]}, "with_spin_orbit": {"sizes_of_spin_moments_μB": {"Ti": 0.37}}, "without_it_on_the_same_k_points": {"sizes_of_spin_moments_μB": {"Ti": 0.42}}, "list_of_orders": [{"order": "parallel spins", "energy_meV_per_magnetic_atom": 0}, {"order": "the ground state's order (spins opposed in none of the Ti–Ti pairs at 4.47 Å, none at 6.33 Å and all at 6.37 Å)", "energy_meV_per_magnetic_atom": 1.1}, {"order": "spins opposed in half of the Ti–Ti pairs at 4.47 Å, all at 6.33 Å and half at 6.37 Å (0.3 μB on Ti)", "energy_meV_per_magnetic_atom": 11.9}, {"order": "spins opposed in half of the Ti–Ti pairs at 4.47 Å, half at 6.33 Å and 1/4 at 6.37 Å (0.2 μB on Ti)", "energy_meV_per_magnetic_atom": 13.9}]}, "ground_state": {"method": "r²SCAN", "program": "dft", "energy_above_hull_meV_per_atom": 55}, "notes_on_the_results": {"notes": ["By their coarse meshes of k-points, the list's energies can be several meV off.", "The magnetic order is undecided, since the lowest states are too close to rank with confidence. One of them has a net moment of 0.8 μB per formula unit, and the values are for another. Spins are parallel out to 6.33 Å, and opposed in all of the Ti–Ti pairs at 6.36 Å and in none at 8.96 Å. The spins form alternating (001) layers, 5.5 Å apart. DFT often gives a metal weak moments that the real one lacks, so this one's may not be real.", "This is the lowest state found from six collinear starts. The list's distances and energies, per Ti, are from rougher runs with fewer k-points, on the structure relaxed from parallel spins. With the two compared states relaxed and with the full k-points, this state lies 1.6 meV per Ti below parallel spins. The list leaves out the state without moments, which lies at +15.9."]}}